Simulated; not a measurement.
{"formula": "Li2PbGeS4", "space_group": "I-42m", "property": "quasiparticle band gap", "method": {"name": "G₀W₀ from r²SCAN, without phonons or spin–orbit coupling, but for the values that name the coupling", "program": "dft", "known_error": "In our tests on nine simple compounds of Tl, Pb or Bi, G₀W₀ from r²SCAN was 0.3 eV too wide on average with spin–orbit coupling."}, "notes": ["For the gap with spin–orbit coupling, each band edge is moved as the coupling moves it in r²SCAN.", "The DFT code gives the quasiparticle levels, and our own scripts extrapolate them in plane waves and k-points and interpolate them onto a denser mesh of k-points.", "Coordinates of k are in the reciprocal axes of the conventional cell."], "values": {"band_gap_eV": 3.53, "gap_type": "indirect, but nearly direct", "valence_top_at": "zone-boundary point k = (0.5, 0, 0.5)", "conduction_bottom_at": "near k = (0.29, 0.29, 0.57)", "least_direct_gap_eV": 3.59, "least_direct_gap_at": "near k = (0.65, 0, 0.21)", "numerical_error_eV": 0.08, "quasiparticle_weight_at_valence_top": 0.76, "quasiparticle_weight_at_conduction_bottom": 0.79, "gap_between_the_same_states_in_r²SCAN_eV": 2.64, "gap_between_the_same_states_with_bare_exchange_eV": 8.8, "band_gap_with_spin_orbit_eV": 2.68, "conduction_bottom_with_spin_orbit_at": "near k = (0.75, 0, 0)", "least_direct_gap_with_spin_orbit_eV": 2.75}, "measured": ["Measured: band gap 2.41 eV (tetragonal).", "Measured: band gap 2.41 eV."], "structure": {"cell": {"a": 6.523, "c": 7.872}, "sites": [["Li", "4d", 0, 0.5, 0.25], ["Pb", "2a", 0, 0, 0], ["Ge", "2b", 0, 0, 0.5], ["S", "8i", 0.197, 0.197, 0.3388]], "relaxed_in": "r²SCAN", "starting_structure": "a measured one from the Crystallography Open Database"}, "ground_state": {"method": "r²SCAN", "program": "dft", "energy_above_hull_meV_per_atom": 0, "band_gap_eV": 2.64, "band_gap_with_spin_orbit_eV": 1.75, "magnetic_order": "none"}, "notes_on_the_results": {"notes": ["Other k-points, in another valley or along a flat band, lie so near an edge in energy that whether the gap is direct is too close to tell. Taken at face value, the valence band is 0.06 eV lower at a point near k = (0.68, 0, 0.17) than at the zone-boundary point k = (0.5, 0, 0.5), and the conduction band is about as high at a point near k = (0.67, 0, 0.16) as at a point near k = (0.29, 0.29, 0.57).", "On 32 k-points, with the screening and the empty bands cut off at 100 eV, G₀W₀'s gap is an unconverged 3.40 eV. Extrapolating the mesh, from 16 and 32 points, changes that by +0.05 eV. Extrapolating the basis, by runs with harder PAW files and cutoffs of up to 260 eV on a coarser mesh, and by a remainder that is fitted to higher cutoffs in small cells, changes it by +0.09 eV. An edge lies between the mesh's points, where the correction is interpolated. The numerical error is about ±0.08 eV, mostly from the basis."]}, "run_times": {"this_property": ["G₀W₀@r²SCAN quasiparticle energies with their ground state, 6 runs (8 atoms): from 7 s (4 k-points, 409 bands, 100 eV screening cutoff) to 76 s (4 k-points, 1,627 bands, 260 eV screening cutoff) on 4 vCPUs, summing to 2.7 min.", "r²SCAN single point with band energies, 2 runs (8 atoms, 75 k-points): 5 s (bands at 5 k-points) and 5 s (bands at 3 k-points) on 4 vCPUs (AMD EPYC).", "r²SCAN+SOC single point with band energies (8 atoms, 75 k-points, with a search for the band edges over many further k-points): 9 s on 16 vCPUs (AMD EPYC).", "Together these used 14 vCPU-minutes."]}}